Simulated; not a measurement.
{"title": "On GaF₃(01-12) at its sixfold site, one Ga atom takes 3 C₂H₅ in exchange for the surface's halide", "sort": "ligand exchange", "process": "A model of a step in thermal atomic layer etching. Materials and reagents are varied systematically, so this pair needn't be a known or workable etch.", "surface": "GaF₃(01-12) at its sixfold site. The reacting atom is one of the top Ga atoms, chosen for its bonds to F. It starts with 6 F as neighbours, of which 1 F is terminal.", "notation": "Each energy is that of its equation's right side less the left, so it's negative where energy is released. What isn't in square brackets is a gas.", "series": [{"series": "On fluorides and fluorinated surfaces, a metal atom takes 3 C₂H₅ in exchange for the surface's halide", "what_changes": "the surface", "here": "GaF₃(01-12) at its sixfold site"}, {"series": "On surfaces of GaF₃, a metal atom takes 3 C₂H₅ in exchange for the surface's halide", "what_changes": "the face or the site", "here": "GaF₃(01-12) at its sixfold site"}, {"series": "On GaF₃(01-12) at its sixfold site, one Ga atom takes 3 of an anionic ligand in exchange for the surface's halide", "what_changes": "the ligand", "here": "C₂H₅"}, {"series": "On GaF₃(01-12) at its sixfold site, one Ga atom takes one C₂H₅ after another", "what_changes": "their number", "here": 3}, {"series": "On fluorides and fluorinated surfaces, a metal atom takes as many C₂H₅ as its valence", "what_changes": "the surface", "here": "GaF₃(01-12) at its sixfold site"}], "method": {"slab": "The slab was cut from the crystal, at r²SCAN+rVV10's lattice, as a stoichiometric and nonpolar one whose ending the learned potential PET-MAD chose. Both its sides were relaxed in r²SCAN+rVV10 before its lowest atoms were held. For this record DFT relaxed all but the 56 held atoms of the slab's 192 (Ga₄₈F₁₄₄), in a periodic cell of 14.21 by 14.21 Å at 86° (2.01 nm²) that is 30 Å high.", "dft": "Plane-wave PAW DFT in our DFT code, with a cutoff of 570 eV (around which the plane waves fade out), the Γ point alone, Gaussian smearing of 0.02 eV and a dipole correction. Each gas is one molecule in a box, at the same cutoff. Structures were converged on r²SCAN+rVV10's own forces, to 0.03 eV/Å unless a doubt says otherwise, by our optimiser, in which a learned potential only chooses the next point. Each energy is then a single point with a search for lower electronic states, magnetic ones included. The values in HSE06-D3(BJ), rev-vdW-DF2, RPBE and ωB97M-V are such single points on r²SCAN+rVV10's structures, and not those methods' own minima or saddles. RPBE has no dispersion term, so can put a state that dispersion binds, as it does a large adsorbed molecule, far too high. VASP 6.6.1 repeated r²SCAN+rVV10's single points, with its own PAW datasets and a cutoff of 600 eV.", "search": "Each changed surface was searched with the potential PET-MAD-S 1.6, learned from r²SCAN without spin, with D3(BJ) added, in 432 to 816 relaxations from random starts, short hot dynamics, ligands placed anew and hops of anions. Only forms in which every ligand is whole and bonded to the reacting atom, and no other metal atom has moved by over 1.6 Å, were counted. Those counts include a deeper search, from new starts and with more moves of anions, for the surface with 2 C₂H₅ on its Ga atom and 2 F fewer, the surface with 3 C₂H₅ on its Ga atom and 3 F fewer and the surface without its Ga atom and 3 F. For the surface with 2 C₂H₅ on its Ga atom and 2 F fewer, DFT also relaxed a form that was found from another start. The vacancy was also searched without the limit on moves. Molecules' shapes and spins were searched with the learned potential OrbMol-v2. DFT relaxed the lowest one or few of each, and its own lowest is given. A lower form may exist.", "crystal": "The bulk crystal is GaF₃ in the space group R-3c, relaxed in r²SCAN+rVV10, with a 5×5×5 mesh of k-points."}, "known_errors": ["This sort missed our check against the temperatures at which chlorosilanes and TiCl₄ begin to etch fluoride powders, which tests only an order. Over 17 cases, the energy of an atom's whole removal from one flat face in r²SCAN+rVV10 put 28 of 38 like pairs (74%) in the measured order, where the mark was 75% and chance gives 50%. Those cases rest on seven slabs, and no other ligand or sort of surface was tested.", "A search with twice the effort and another seed led DFT to a form of one of the changed surfaces over 0.1 eV lower in 11 of 46 repeated cases (by up to 1.33 eV). Those repeats were made without any deeper search. On halides, slabs with 1.5 to 2.1 times the atoms changed 12 cases' energies by 0.076 eV on average (2.1% of their mean size), and by at most 0.22. VASP, on the same structures and where it found the same total moments, changed 26 cases' energies by 0.035 eV on average (1.3% of their mean size), and by at most 0.18. A finer k-mesh changed 24 cases' energies by 0.007 eV on average (0.2% of their mean size), and by at most 0.08.", "With two or more ligands on the atom, one search alone can miss a far lower form. ", "Molecules and crystals passed our check of the changes between like cases, against measured or tabulated enthalpies, which include the vibrations that these energies lack. r²SCAN+rVV10's mean errors, with their shares of the enthalpies' mean size, were 0.17 eV (5%) for 19 sublimations of halides, 0.10 eV (9%) for 13 gaseous dimers and adducts, 0.31 eV (33%) for 9 gas reactions that each exchange two to four F for Cl (half of it from InF₃ alone) and 0.33 eV (35%) for 4 reactions that form gaseous acetylacetonates. In the first two groups its values mostly lie above the enthalpies. On r²SCAN+rVV10's structures the four shares were 4, 8, 50 and 52% in HSE06-D3(BJ); 11, 10, 39 and 46% in rev-vdW-DF2; 43, 42, 41 and 53% in RPBE; 4, 5, 35 and 24% in ωB97M-V.", "Energies are electronic ones, extrapolated to no smearing, with no zero-point, thermal or entropy terms and no spin–orbit coupling. They hold for this slab and coverage, and the slab's size wasn't varied for this case.", "These are differences between minima. No barrier was calculated, nor any decomposition of the ligands, and each gas is the one written molecule, though some would condense or form larger ones."], "values": [{"quantity": "energy to take up the last ligand from its acid", "definition": "[the surface with 2 C₂H₅ on its Ga atom and 2 F fewer] + C₂H₆ → [the surface with 3 C₂H₅ on its Ga atom and 3 F fewer] + HF", "eV": {"r²SCAN+rVV10": 1.96, "HSE06-D3(BJ)": 1.65, "rev-vdW-DF2": 1.58, "ωB97M-V": 1.8, "r²SCAN+rVV10 in VASP": 1.95}}, {"quantity": "energy for the atom to leave with its ligands", "definition": "[the surface with 3 C₂H₅ on its Ga atom and 3 F fewer] → [the surface without its Ga atom and 3 F] + Ga(C₂H₅)₃", "eV": {"r²SCAN+rVV10": 3.03, "HSE06-D3(BJ)": 2.85, "rev-vdW-DF2": 2.72, "RPBE": 1.21, "ωB97M-V": 2.91, "r²SCAN+rVV10 in VASP": 3.02}, "agreement": "The 4 methods with dispersion agree on the sign, and span 0.31 eV, or 10% of r²SCAN+rVV10's value. RPBE, without dispersion, has the same sign as r²SCAN+rVV10."}, {"quantity": "energy for the atom to leave as its plain halide", "definition": "[the starting surface] → [the surface without its Ga atom and 3 F] + GaF₃", "eV": {"r²SCAN+rVV10": 4.67, "HSE06-D3(BJ)": 4.11, "rev-vdW-DF2": 3.62, "RPBE": 2.06, "ωB97M-V": 4.39, "r²SCAN+rVV10 in VASP": 4.63}, "agreement": "The 4 methods with dispersion agree on the sign, and span 1.05 eV, or 22% of r²SCAN+rVV10's value. RPBE, without dispersion, has the same sign as r²SCAN+rVV10."}, {"quantity": "energy of the whole removal from this site", "definition": "[the starting surface] + 3 C₂H₆ → [the surface without its Ga atom and 3 F] + Ga(C₂H₅)₃ + 3 HF", "eV": {"r²SCAN+rVV10": 7.87, "HSE06-D3(BJ)": 7.0, "rev-vdW-DF2": 6.61, "RPBE": 5.22, "ωB97M-V": 7.39, "r²SCAN+rVV10 in VASP": 7.75}, "agreement": "The 4 methods with dispersion agree on the sign, and span 1.26 eV, or 16% of r²SCAN+rVV10's value. RPBE, without dispersion, has the same sign as r²SCAN+rVV10."}, {"quantity": "energy of the vacancy's healing", "definition": "[the surface without its Ga atom and 3 F] → [the surface without its Ga atom and 3 F, with its other metal atoms free to change sites]", "eV": {"r²SCAN+rVV10": -0.97, "HSE06-D3(BJ)": -0.92, "rev-vdW-DF2": -0.96, "RPBE": -1.15, "ωB97M-V": -0.94, "r²SCAN+rVV10 in VASP": -0.98}, "agreement": "The 4 methods with dispersion agree on the sign, and span 0.05 eV, or 5% of r²SCAN+rVV10's value. RPBE, without dispersion, has the same sign as r²SCAN+rVV10."}, {"quantity": "energy of the whole removal from the bulk crystal", "definition": "[one Ga atom's share of the bulk crystal] + 3 C₂H₆ → Ga(C₂H₅)₃ + 3 HF", "eV": {"r²SCAN+rVV10": 6.13, "HSE06-D3(BJ)": 5.42, "rev-vdW-DF2": 5.2, "RPBE": 4.3, "ωB97M-V": 5.75}, "agreement": "The 4 methods with dispersion agree on the sign, and span 0.93 eV, or 15% of r²SCAN+rVV10's value. RPBE, without dispersion, has the same sign as r²SCAN+rVV10."}, {"quantity": "dimerisation energy of the product", "definition": "2 Ga(C₂H₅)₃ → (Ga(C₂H₅)₃)₂", "eV": {"r²SCAN+rVV10": -0.43, "HSE06-D3(BJ)": -0.3, "rev-vdW-DF2": -0.26, "RPBE": 0.54, "ωB97M-V": -0.35, "r²SCAN+rVV10 in VASP": -0.42}, "agreement": "The 4 methods with dispersion agree on the sign, and span 0.17 eV, or 40% of r²SCAN+rVV10's value. RPBE, without dispersion, has the opposite sign to r²SCAN+rVV10."}, {"quantity": "energy to take up the last ligand from another reagent", "definition": "[the surface with 2 C₂H₅ on its Ga atom and 2 F fewer] + Zn(C₂H₅)₂ → [the surface with 3 C₂H₅ on its Ga atom and 3 F fewer] + ZnF(C₂H₅)", "eV": {"r²SCAN+rVV10": 0.64, "HSE06-D3(BJ)": 0.44, "rev-vdW-DF2": 0.31, "RPBE": 0.09, "ωB97M-V": 0.53, "r²SCAN+rVV10 in VASP": 0.65}, "agreement": "The 4 methods with dispersion agree on the sign, and span 0.33 eV, or 52% of r²SCAN+rVV10's value. RPBE, without dispersion, has the same sign as r²SCAN+rVV10."}, {"quantity": "energy of the whole removal from this site by that reagent", "definition": "[the starting surface] + 3 Zn(C₂H₅)₂ → [the surface without its Ga atom and 3 F] + Ga(C₂H₅)₃ + 3 ZnF(C₂H₅)", "eV": {"r²SCAN+rVV10": 3.91, "HSE06-D3(BJ)": 3.35, "rev-vdW-DF2": 2.81, "ωB97M-V": 3.6, "r²SCAN+rVV10 in VASP": 3.85}}], "notes": ["In the search for the surface with 2 C₂H₅ on its Ga atom and 2 F fewer, the learned potential met a form 1.26 eV below the given one, in which a ligand broke up or bonded to another atom than a metal's, and which DFT didn't calculate. That form was passed over, so the state may be metastable.", "With 2 C₂H₅, a ligand is mainly bonded to a neighbouring Ga atom.", "In the search for the surface with 3 C₂H₅ on its Ga atom and 3 F fewer, the learned potential met a form 1.55 eV below its own lowest, in which a ligand broke up or bonded to another atom than a metal's, and which DFT didn't calculate. That form was passed over, so the state may be metastable.", "With 3 C₂H₅, the Ga atom has moved 3.0 Å from its site, and is already partly removed.", "With 3 C₂H₅, a ligand is mainly bonded to a neighbouring Ga atom.", "The energies of leaving and removal are to the vacancy at the atom's own site. Adding the energy of healing gives them once its neighbours have moved."], "states": {"about": "All of these are r²SCAN+rVV10's, unless a key names another method. An atom's number is its place in the cell, and a bonded neighbour is any atom within about 1.3 times the sum of the covalent radii. A slab's gap and edges are those of the whole thin slab at its k-points, surface states and underside included, so they aren't the material's own. Where a molecule has no bound empty level, its LUMO is a state of its box. The dipole is the whole cell's, and is positive where its positive end is on top. Numbers differ from state to state. Positions are those of the reacting atom, its ligands and their bonded neighbours, or of the atoms around a vacancy, with the vacuum along +z.", "each": [{"state": "the starting surface", "formula": "Ga₄₈F₁₄₄", "bonded_neighbours_Å": {"Ga46": "F182 1.74, F141 1.92, F149 1.94, F171 1.94, F168 1.96, F128 1.96"}, "bonds_that_tie_it_to_the_surface_Å": {"Ga46": [1.92, 1.94, 1.94, 1.96, 1.96]}, "bader_charges_e": {"Ga46": 2.22}, "gap_eV": {"r²SCAN+rVV10": 4.49, "HSE06-D3(BJ)": 6.03}, "band_edges_from_the_vacuum_eV": {"r²SCAN+rVV10": {"highest_filled": -10.25, "lowest_empty": -5.76}, "HSE06-D3(BJ)": {"highest_filled": -11.43, "lowest_empty": -5.4}}, "dipole_e_Å": 0.0, "positions_Å": "Ga46 4.77 7.76 15.10; F128 5.06 7.21 13.24; F141 6.63 7.32 15.37; F149 4.32 5.91 15.44; F168 5.35 9.52 14.47; F171 2.97 8.10 14.45; F182 4.41 8.32 16.70"}, {"state": "the surface with 2 C₂H₅ on its Ga atom and 2 F fewer", "formula": "Ga₄₈C₄H₁₀F₁₄₂", "other_starts_relaxed_by_dft_lie_higher_by_eV": [0.72, 0.74, 0.76, 0.88], "bonded_neighbours_Å": {"Ga46": "F141 1.87, F149 1.97, F168 2.06, C198 1.94"}, "bonds_that_tie_it_to_the_surface_Å": {"Ga46": [1.87, 1.97, 2.06]}, "ligands'_bonds_to_metal_atoms_Å": ["C₂H₅: C191–Ga44 1.96, C191–Ga46 2.59", "C₂H₅: C198–Ga46 1.94"], "rise_from_its_starting_place_Å": 1.14, "bader_charges_e": {"Ga46": 1.72, "C191": -0.38, "C198": -0.33, "sum over the ligands": -0.43}, "gap_eV": {"r²SCAN+rVV10": 3.46, "HSE06-D3(BJ)": 4.41}, "dipole_e_Å": 1.22}, {"state": "the surface with 3 C₂H₅ on its Ga atom and 3 F fewer", "formula": "Ga₄₈C₆H₁₅F₁₄₁", "other_starts_relaxed_by_dft_lie_higher_by_eV": [0.1], "bonded_neighbours_Å": {"Ga46": "C197 1.94, C190 1.94, F141 2.01"}, "bonds_that_tie_it_to_the_surface_Å": {"Ga46": [2.01]}, "ligands'_bonds_to_metal_atoms_Å": ["C₂H₅: C190–Ga46 1.94", "C₂H₅: C197–Ga46 1.94", "C₂H₅: C204–Ga34 1.96, C204–Ga46 2.63"], "rise_from_its_starting_place_Å": 2.68, "bader_charges_e": {"Ga46": 1.39, "C190": -0.35, "C197": -0.37, "C204": -0.43, "sum over the ligands": -0.8}, "gap_eV": {"r²SCAN+rVV10": 2.47, "HSE06-D3(BJ)": 3.37}, "band_edges_from_the_vacuum_eV": {"r²SCAN+rVV10": {"highest_filled": -6.92, "lowest_empty": -4.45}, "HSE06-D3(BJ)": {"highest_filled": -7.46, "lowest_empty": -4.09}}, "dipole_e_Å": 1.59, "positions_Å": "Ga34 4.52 4.29 14.86; Ga46 6.09 7.22 17.78; F141 7.16 7.35 16.08; C190 7.17 6.22 19.04; C191 6.92 6.70 20.47; H192 8.21 6.34 18.74; H193 6.94 5.16 18.93; H194 7.14 7.77 20.59; H195 7.56 6.17 21.18; H196 5.89 6.54 20.79; C197 4.86 8.72 17.72; C198 5.57 10.05 18.00; H199 4.08 8.52 18.47; H200 4.38 8.73 16.75; H201 6.39 10.23 17.31; H202 5.98 10.10 19.01; H203 4.86 10.88 17.91; C204 4.71 5.42 16.44; C205 3.74 5.15 17.59; H206 4.60 6.42 16.01; H207 5.76 5.21 16.71; H208 2.72 5.40 17.32; H209 3.76 4.10 17.89; H210 3.99 5.74 18.48"}, {"state": "C₂H₆", "formula": "C₂H₆", "bonded_neighbours_Å": {"H1": "C2 1.09"}, "bader_charges_e": {"H1": -0.02, "C2": 0.06}}, {"state": "HF", "formula": "HF", "bonded_neighbours_Å": {"H1": "F2 0.92"}, "bader_charges_e": {"H1": 0.72, "F2": -0.72}}, {"state": "the surface without its Ga atom and 3 F", "formula": "Ga₄₇F₁₄₁", "other_starts_relaxed_by_dft_lie_higher_by_eV": [0.04, 0.28, 0.29, 0.38], "bonded_neighbours_Å": {"F178": "Ga34 1.86, Ga44 2.02", "F165": "Ga42 1.74", "F140": "Ga31 1.74", "F127": "Ga25 1.88, Ga34 1.93", "Ga34": "F147 1.80, F148 1.85, F178 1.86, F127 1.93, F170 1.94", "Ga44": "F168 1.84, F95 1.85, F171 1.87, F169 1.95, F178 2.02, F179 2.05", "Ga35": "F177 1.73, F162 1.84, F142 1.87, F149 1.89, F143 1.94"}, "gap_eV": {"r²SCAN+rVV10": 4.25, "HSE06-D3(BJ)": 5.78}, "dipole_e_Å": 0.52, "positions_Å": "Ga34 4.30 5.63 14.39; Ga35 4.36 0.48 15.04; Ga44 1.24 7.34 14.86; F127 5.02 6.93 13.16; F140 6.70 7.30 15.70; F165 5.46 9.54 14.65; F178 3.23 7.01 15.01"}, {"state": "Ga(C₂H₅)₃", "formula": "GaC₆H₁₅", "other_starts_relaxed_by_dft_lie_higher_by_eV": [0.03], "bonded_neighbours_Å": {"Ga1": "C2 1.97, C16 1.97, C9 1.97"}, "bader_charges_e": {"Ga1": 1.26, "C2": -0.36, "C9": -0.36, "C16": -0.36}, "homo_lumo_gap_eV": {"r²SCAN+rVV10": 4.8, "HSE06-D3(BJ)": 5.54}, "positions_Å": "Ga1 9.76 9.55 7.82; C2 10.83 11.03 7.08; C3 12.34 10.83 7.14; H4 10.54 11.95 7.61; H5 10.50 11.19 6.05; H6 12.65 9.94 6.59; H7 12.69 10.71 8.17; H8 12.89 11.68 6.72; C9 7.79 9.67 7.82; C10 7.21 10.95 7.22; H11 7.45 9.55 8.86; H12 7.40 8.79 7.30; H13 7.51 11.07 6.17; H14 7.56 11.84 7.75; H15 6.12 10.97 7.24; C16 10.66 7.96 8.55; C17 9.72 6.90 9.14; H18 11.38 8.30 9.30; H19 11.27 7.53 7.75; H20 9.02 6.53 8.39; H21 9.13 7.29 9.96; H22 10.27 6.03 9.52"}, {"state": "GaF₃", "formula": "GaF₃", "bonded_neighbours_Å": {"Ga1": "F4 1.72, F2 1.72, F3 1.72"}, "bader_charges_e": {"Ga1": 2.07, "F4": -0.69}}, {"state": "the surface without its Ga atom and 3 F, with its other metal atoms free to change sites", "formula": "Ga₄₇F₁₄₁", "other_starts_relaxed_by_dft_lie_higher_by_eV": [0.09, 0.1, 0.11, 0.23], "bonded_neighbours_Å": {"F168": "Ga31 1.72", "Ga31": "F168 1.72, F139 1.84, F138 1.90, F165 1.91, F127 2.01", "F165": "Ga42 1.85, Ga31 1.91", "F127": "Ga25 1.86, Ga31 2.01", "Ga34": "F140 1.72, F149 1.84, F147 1.87, F146 1.92, F171 1.93", "Ga36": "F177 1.76, F146 1.85, F89 1.87, F101 1.88, F104 1.91", "Ga44": "F95 1.85, F170 1.86, F169 1.89, F172 1.95, F97 1.98, F96 1.99", "Ga15": "F174 1.71, F179 1.89, F137 1.90, F99 1.91, F95 1.92"}, "gap_eV": {"r²SCAN+rVV10": 4.44, "HSE06-D3(BJ)": 5.98}, "dipole_e_Å": 0.3}, {"state": "(Ga(C₂H₅)₃)₂", "formula": "Ga₂C₁₂H₃₀", "other_starts_relaxed_by_dft_lie_higher_by_eV": [0.01], "bonded_neighbours_Å": {"Ga1": "C9 1.97, C2 1.97, C16 2.04, Ga23 2.71", "Ga23": "C38 1.97, C31 1.98, C24 2.04, Ga1 2.71"}, "bader_charges_e": {"Ga1": 1.25, "Ga23": 1.25, "C38": -0.34}}, {"state": "Zn(C₂H₅)₂", "formula": "ZnC₄H₁₀", "bonded_neighbours_Å": {"Zn1": "C2 1.93, C9 1.93"}, "bader_charges_e": {"Zn1": 0.78, "C9": -0.31}}, {"state": "ZnF(C₂H₅)", "formula": "ZnC₂H₅F", "bonded_neighbours_Å": {"Zn1": "F2 1.74, C3 1.90"}, "bader_charges_e": {"Zn1": 0.99, "F2": -0.72, "C3": -0.27}}]}, "run_times": ["r²SCAN+rVV10 relaxation in our DFT code, with the learned potential PET-MAD choosing the steps, 20 runs (188 to 210 atoms): 59 to 524 s each on 16 vCPUs (AMD EPYC, AMD EPYC 9755, Intel Xeon).", "r²SCAN+rVV10 single point in our DFT code, with a search for lower electronic states, 20 runs (188 to 210 atoms): 106 to 351 s each on 16 vCPUs (AMD EPYC, AMD EPYC 9755, Intel Xeon, Intel Xeon 6975P-C).", "search for low forms with the learned potential PET-MAD and D3(BJ), 10 runs (188 to 210 atoms): 1,861 to 7,523 s each on 16 vCPUs (AMD EPYC, Intel Xeon).", "rev-vdW-DF2 single point in our DFT code, with a search for lower electronic states, 5 runs (188 to 210 atoms): 71 to 264 s each on 16 vCPUs (AMD EPYC, Intel Xeon).", "RPBE single point in our DFT code, with a search for lower electronic states, 5 runs (188 to 210 atoms): 50 to 232 s each on 16 vCPUs (AMD EPYC, Intel Xeon).", "HSE06-D3(BJ) single point in our DFT code, with a search for lower electronic states (192 atoms): 21 s on one H200.", "ωB97M-V single point in our DFT code, with a search for lower electronic states (192 atoms): 58 s on one H200.", "HSE06-D3(BJ) single point in our DFT code, with a search for lower electronic states, 2 runs (204 to 210 atoms): 26 to 28 s each on one H100.", "ωB97M-V single point in our DFT code, with a search for lower electronic states, 4 runs (188 to 210 atoms): 56 to 93 s each on one H100.", "search for a molecule's low forms with the learned potential OrbMol-v2, 7 runs (2 to 43 atoms): 11 to 289 s each on 8 vCPUs (AMD EPYC, Intel Xeon).", "r²SCAN+rVV10 relaxation of a molecule in our DFT code, with the learned potential OrbMol-v2 choosing the steps, 9 runs (2 to 44 atoms): 12 to 206 s each on 16 vCPUs (AMD EPYC).", "r²SCAN+rVV10 single point of a molecule in our DFT code, with a search for lower electronic states, 6 runs (2 to 22 atoms): 29 to 65 s each on 8 vCPUs (AMD EPYC).", "rev-vdW-DF2 single point of a molecule in our DFT code, with a search for lower electronic states, 6 runs (2 to 22 atoms): 18 to 175 s each on 8 vCPUs (AMD EPYC, Intel Xeon).", "RPBE single point of a molecule in our DFT code, with a search for lower electronic states, 6 runs (2 to 22 atoms): 9 to 47 s each on 8 vCPUs (AMD EPYC).", "HSE06-D3(BJ) single point of a molecule in our DFT code, with a search for lower electronic states, 3 runs (2 to 8 atoms): 19 to 24 s each on 8 vCPUs (AMD EPYC).", "ωB97M-V single point of a molecule in our DFT code, with a search for lower electronic states, 3 runs (2 to 8 atoms): 61 to 66 s each on 8 vCPUs (AMD EPYC).", "HSE06-D3(BJ) single point in our DFT code, with a search for lower electronic states, 2 runs (188 atoms): 686 to 738 s each on 16 vCPUs (AMD EPYC, Intel Xeon).", "a run of our DFT code that needed more memory, 2 runs (188 atoms): 745 to 1,726 s each on 16 vCPUs (Intel Xeon).", "r²SCAN+rVV10 single point of a molecule in our DFT code, with a search for lower electronic states, 3 runs (22 to 44 atoms): 64 to 170 s each on 16 vCPUs (AMD EPYC, Intel Xeon).", "HSE06-D3(BJ) single point of a molecule in our DFT code, with a search for lower electronic states, 2 runs (22 to 44 atoms): 89 to 397 s each on 16 vCPUs (Intel Xeon).", "ωB97M-V single point of a molecule in our DFT code, with a search for lower electronic states, 2 runs (22 to 44 atoms): 149 to 316 s each on 16 vCPUs (AMD EPYC, Intel Xeon).", "rev-vdW-DF2 single point of a molecule in our DFT code, with a search for lower electronic states (44 atoms): 44 s on 16 vCPUs (AMD EPYC).", "RPBE single point of a molecule in our DFT code, with a search for lower electronic states (44 atoms): 40 s on 16 vCPUs (AMD EPYC).", "HSE06-D3(BJ) single point of a molecule in our DFT code, with a search for lower electronic states, 2 runs (9 to 15 atoms): 10 to 13 s each on one H200.", "ωB97M-V single point of a molecule in our DFT code, with a search for lower electronic states, 2 runs (9 to 15 atoms): 15 to 20 s each on one H200.", "r²SCAN+rVV10 single point of the bulk crystal in our DFT code, with a search for lower electronic states (8 atoms): 5 s on 16 vCPUs (AMD EPYC).", "rev-vdW-DF2 single point of the bulk crystal in our DFT code, with a search for lower electronic states (8 atoms): 5 s on 16 vCPUs (AMD EPYC).", "RPBE single point of the bulk crystal in our DFT code, with a search for lower electronic states (8 atoms): 4 s on 16 vCPUs (AMD EPYC).", "HSE06-D3(BJ) single point of the bulk crystal in our DFT code, with a search for lower electronic states (8 atoms): 56 s on 16 vCPUs (AMD EPYC).", "ωB97M-V single point of the bulk crystal in our DFT code, with a search for lower electronic states (8 atoms): 18 s on one H200."]}